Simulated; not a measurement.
{"formula": "Mg3MnSe4", "space_group": "P-43m", "property": "refractive index and optical absorption", "method": {"name": "r²SCAN+rVV10 by independent particles, moved to HSE06's gap, without excitons, local fields, phonons or spin–orbit coupling", "program": "dft", "known_error": "We have no test on magnets, and in our tests on 54 other crystals with direct gaps over 1.2 eV, it missed the refractive index measured below the gap by 3% on average."}, "notes": ["In a magnet one shift for all transitions is crude, and those within an ion's own shell, which colour many such crystals, are missing.", "The onsets share the error of HSE06's gap. In our tests on eight chalcogenides of divalent manganese, HSE06 missed the measured gap by 0.3 eV on average, and was about 1 eV too narrow in the one oxide.", "The remaining notes are on the crystal's structure and ground state.", "Without a U, the gap in r²SCAN+rVV10 of a compound with moments on an open d shell can be several times too narrow.", "r²SCAN+rVV10 can choose the wrong magnetic order, or give one to a crystal that really has none."], "caution": "Some of these results are doubtful; see the notes after them.", "values": {"refractive_index_at_long_wavelengths": 2.14, "electronic_permittivity": 4.58, "refractive_index_at_589_nm": 2.23, "abbe_number": 16, "onset_of_direct_absorption_at_1_per_μm_eV": 3.36, "onset_above_band_gap_eV": 0.07, "onset_of_direct_absorption_at_10_per_μm_eV": 3.99, "direct_absorption_at_589_nm_per_μm": 0, "efficiency_of_an_ideal_solar_cell_0.5_μm_thick_by_direct_absorption_percent": 1.8}, "structure": {"cell": {"a": 5.908}, "sites": [["Mg", "3c", 0, 0.5, 0.5], ["Mn", "1a", 0, 0, 0], ["Se", "4e", 0.2482, 0.2482, 0.2482]], "relaxed_in": "r²SCAN+rVV10", "starting_structure": "a calculated one, made by putting other elements into a structure from the Materials Project or the Crystallography Open Database and relaxing it with the learned potential PET-OMat"}, "ground_state": {"method": "r²SCAN+rVV10", "program": "dft", "energy_above_hull_meV_per_atom": 33, "magnetic_order": "antiferromagnetic"}, "notes_on_the_results": {"notes": ["Every transition is moved up by 0.57 eV, which makes the least direct gap 3.33 eV, as in HSE06. The band gap in HSE06 is 3.30 eV, and without phonons nothing is absorbed between the two.", "The transition across r²SCAN+rVV10's least direct gap is allowed: its Kane energy 2|p|²/m is 4.11 eV, as a mean over polarisations. That is summed over the 2 transitions within about 0.03 eV of the lowest.", "Some polarisation reaches 1 per μm at 3.35 eV, and at 3.56 eV all of them do, a spread of 0.21 eV.", "Up to 10 eV, the mean ε₂, smoothed by 0.1 eV, has peaks of 5.6 at 5.3 eV, 9.3 at 6.6 eV and 7.7 at 8.4 eV.", "The order of its spins splits polarisations that the given structure makes alike, so the spread of the onsets is unsure, and the birefringence may owe something to that order."]}, "run_times": {"this_property": ["HSE06 single point (16 atoms, 16 k-points, spin-polarised): 23 s on 16 vCPUs (AMD EPYC).", "r²SCAN+rVV10 single point with independent-particle optics (16 atoms, 128 k-points, 194 bands, k·p interpolation between the k-points, spin-polarised): 94 s on 16 vCPUs (AMD EPYC).", "r²SCAN+rVV10 single point with independent-particle optics (16 atoms, 128 k-points, 1 k-point for the optics, 43 empty bands, spin-polarised): 39 s on 16 vCPUs (AMD EPYC).", "Together these used 42 vCPU-minutes."]}}